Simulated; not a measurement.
{"subject": "Segregation of Ta in place of Al to the Σ3 (112)[1-10] symmetric tilt boundary of IrAl (CsCl type)", "series": ["Guests in place of Al at the Σ3 (112)[1-10] symmetric tilt boundary of IrAl (CsCl type), in which the guest changes", "Ta in place of Al at the grain boundaries of IrAl (CsCl type), in which the boundary changes"], "method": "Plane-wave PAW r²SCAN, at a cutoff of 570 eV, with no spin–orbit coupling, zero-point energy or entropy. The periodic cell has 160 sites and one guest for every 0.88 nm² of the boundary, 9.9 Å from its images. Its size is fixed, and its second boundary, whose atoms are held, is 12.4 Å away. The learned potential PET-MAD proposed forms at the boundary from 30 starts. r²SCAN relaxed 3 of those forms, mostly the likeliest to be lowest. The perfect crystal, in a cell of 128 sites, was searched likewise. Throughout, the perfect crystal included, the guest replaces one Al atom. It may prefer another sort of site, which isn't compared here. A guest beside a vacancy wasn't tried, and a large one may lie lower there. Relaxations ran to 0.015 eV/Å, looser than the program's default, on 4 k-points with a Gaussian smearing of 0.25 eV. Each energy is a single point on 27 k-points, at a smearing of 0.15 eV, with a search for lower electronic states, extrapolated to no smearing. In those the program solves a few k-points and interpolates to the rest, which isn't its default, and the search's trials take a coarser mesh. The other cells' meshes are about as dense. The other methods are such single points on r²SCAN's lowest structures, scaled to their own volume of IrAl: PBEsol (330 eV, lengths × 0.9984) and RPBE (330 eV, lengths × 1.0128). Neighbours are an element's atoms up to 1.25 times as far as its nearest. A segregation energy is a form's energy less that of the guest's lowest form in the perfect crystal, so a negative one means that the boundary binds it. Whether the guest would dissolve or precipitate isn't tested.", "known_errors": "In our tests on 6 cases in conducting compounds, twice the area moved the lowest segregation energy by 0.03 eV on average (3% of the mean size, and at most 0.05 eV), and the change in the work of separation by 0.02 eV on average (2% of the mean size, and at most 0.03 eV). Harder searches on other potentials found a form over 0.05 eV lower, in the bulk or at the boundary, in 1 of 20 random cases, and on the faces in 1 of 20. The wider cells were of NiAl, RuAl and TiN, the searches were in those, ZrN and TaN, and neither had a silicide or an antisite. Perfect IrAl is barely stable against vacancies, and in r²SCAN slightly unstable. ", "lab_check": "Too few measurements could be compared to pass or fail our segregation energies in conducting compounds. Against the only one, a loosely measured free energy in NiAl, r²SCAN bound the guest too strongly, by 438% of the measured size.", "clean_boundary": {"method": "r²SCAN", "crystal": "CsCl type", "sigma": 3, "disorientation_deg": 60.0, "energy_J_m2": 0.603, "excess_volume_A": 0.17, "work_of_separation_J_m2": 4.16, "roomiest_hole_radius_A": 1.9, "roomiest_hole_radius_in_the_bulk_A": 1.67, "repeat_in_coincidence_cells": 1, "found_by": "A search of 1,282 trials on interatomic potentials, ranked by the learned PET-MAD, varied the grains' slide, the boundary's number of atoms and its repeat, at the crystal's composition. r²SCAN relaxed the lowest candidates, and this is the lowest of those that ended soundly, or the simplest that ties with it."}, "in_the_perfect_crystal": [{"form": "in place of Al", "r²SCAN": {"site_without_the_guest": {"neighbours": "8 Ir at a mean 2.59 Å and 6 Al at a mean 2.99 Å", "Voronoi_volume_A3": 13.4}, "guest_to_neighbours_A": {"Ir": [2.63, 2.63, 2.63, 2.63, 2.63, 2.63, 2.63, 2.63], "Al": [3.03, 3.03, 3.03, 3.03, 3.03, 3.03]}, "guest_Voronoi_volume_A3": 13.9, "largest_move_of_the_host_A": 0.04, "guest_Bader_charge_e": 1.71}}], "at_the_boundary": [{"form": "in place of Al, on the plane (the roomiest site)", "such_places_per_nm2": 4.56, "r²SCAN": {"site_without_the_guest": {"neighbours": "8 Ir at a mean 2.65 Å and 6 Al at a mean 3.04 Å", "Voronoi_volume_A3": 14.3}, "guest_to_neighbours_A": {"Ir": [2.57, 2.67, 2.68, 2.68, 2.68, 2.68, 2.69, 2.69], "Al": [3.04, 3.04, 3.04, 3.04, 3.11, 3.12]}, "guest_Voronoi_volume_A3": 14.6, "largest_move_of_the_host_A": 0.05, "guest_Bader_charge_e": 1.7, "segregation_energy_eV": -0.94}}, {"form": "in place of Al, 2.5 Å from the plane (the tightest site)", "such_places_per_nm2": 9.11, "r²SCAN": {"site_without_the_guest": {"neighbours": "8 Ir at a mean 2.60 Å and 6 Al at a mean 3.00 Å", "Voronoi_volume_A3": 13.5}, "guest_to_neighbours_A": {"Ir": [2.58, 2.58, 2.61, 2.63, 2.64, 2.67, 2.67, 2.68], "Al": [2.98, 2.98, 3.04, 3.05, 3.07, 3.08]}, "guest_Voronoi_volume_A3": 14.0, "largest_move_of_the_host_A": 0.05, "guest_Bader_charge_e": 1.72, "segregation_energy_eV": -0.53}}, {"form": "in place of Al, 1.3 Å from the plane", "such_places_per_nm2": 9.11, "r²SCAN": {"site_without_the_guest": {"neighbours": "7 Ir at a mean 2.60 Å and 6 Al at a mean 2.94 Å", "Voronoi_volume_A3": 13.9}, "guest_to_neighbours_A": {"Ir": [2.61, 2.63, 2.65, 2.65, 2.66, 2.67, 2.67], "Al": [2.71, 3.02, 3.02, 3.03, 3.03, 3.08]}, "guest_Voronoi_volume_A3": 14.6, "largest_move_of_the_host_A": 0.14, "guest_Bader_charge_e": 1.59, "segregation_energy_eV": -0.51}}], "lowest_form": {"segregation_energy_eV": {"r²SCAN": -0.94, "PBEsol": -0.93, "RPBE": -0.86}, "agreement": "The methods agree on the sign. In r²SCAN, PBEsol and RPBE the boundary binds the guest. They span 0.08 eV, or 9% of the largest."}, "cohesion": {"method": "The cell is parted at a cut whose work is within 3% of the least that was found for the clean boundary, by 13 Å of vacuum, with a dipole correction, and relaxed. The change in the work of separation is the guest's energy on the faces less that in its lowest form at the boundary (Rice and Wang's measure), so a positive one strengthens it and a negative one embrittles it. This is ideal brittle parting, with no plasticity, and it matters only as far as the guest gathers there. r²SCAN relaxed 3 of the potential's forms on the faces.", "lab_check": "Too few measurements could be compared to pass or fail our changes to cohesion in conducting compounds. r²SCAN had the right sign for 0 of 2 guests that mechanical tests find to strengthen NiAl's boundaries, or for 2 of 2 with the guest left where the cut finds it. No other compound was checked.", "with_the_guest_in_its_lowest_form_on_or_just_under_either_face": {"form": "in place of Al, 0.9 Å beneath the outermost plane of a face that ends in Al and Ir, though open to the vacuum", "r²SCAN": {"site_without_the_guest": {"neighbours": "7 Ir at a mean 2.62 Å and 5 Al at a mean 3.00 Å"}, "guest_to_neighbours_A": {"Ir": [2.5, 2.5, 2.56, 2.69, 2.79, 2.79, 2.81], "Al": [2.91, 2.92, 3.11, 3.11, 3.18]}, "largest_move_of_the_host_A": 0.08, "guest_Bader_charge_e": 1.68, "change_in_work_function_eV": 0.02, "segregation_energy_eV": -1.77}, "change_in_work_of_separation_eV_per_guest": {"r²SCAN": -0.83, "PBEsol": -0.7, "RPBE": -0.66}, "at_this_coverage": {"r²SCAN": {"J_m2": -0.15, "percent_of_the_clean_work": -3.6}}, "agreement": "The methods agree on the sign. In r²SCAN, PBEsol and RPBE it lowers the work of separation of the boundary. They span 0.17 eV, or 20% of the largest."}, "with_the_guest_left_where_that_cut_finds_it": {"form": "in place of Al, in the outermost plane of a face that ends in Al and Ir", "r²SCAN": {"site_without_the_guest": {"neighbours": "5 Ir at a mean 2.58 Å and 3 Al at a mean 2.93 Å"}, "guest_to_neighbours_A": {"Ir": [2.56, 2.57, 2.57, 2.61, 2.65], "Al": [2.93, 2.93, 3.12]}, "largest_move_of_the_host_A": 0.08, "guest_Bader_charge_e": 1.48, "change_in_work_function_eV": -0.17, "segregation_energy_eV": -0.71}, "change_in_work_of_separation_eV_per_guest": {"r²SCAN": 0.24, "PBEsol": 0.32, "RPBE": 0.29}, "at_this_coverage": {"r²SCAN": {"J_m2": 0.04, "percent_of_the_clean_work": 1.1}}, "agreement": "The methods agree on the sign. In r²SCAN, PBEsol and RPBE it raises the work of this parting, which isn't the easiest. They span 0.08 eV, or 25% of the largest."}}, "structure": {"about": "The lowest form at the boundary, relaxed in r²SCAN, in Å, from the guest outwards. The boundary is normal to z.", "cell": [[8.467, 5.185, 0.0], [-8.467, 5.185, 0.0], [0.0, 0.0, 24.784]], "atoms": "Ta 0.00 0.00 0.00; Ir 0.00 -2.57 0.00; Ir -0.01 2.67 0.00; Ir 2.09 0.93 -1.38; Ir 2.10 0.93 1.38; Ir -2.10 0.92 1.38; Ir -2.10 0.92 -1.38; Ir 0.00 -0.80 2.57; Ir 0.00 -0.80 -2.57; Al 2.14 -1.69 -1.34; Al 2.14 -1.69 1.34; Al -2.14 -1.69 -1.34; Al -2.14 -1.69 1.34; Al 0.00 1.82 2.53; Al 0.00 1.82 -2.53; Al 0.00 -3.39 -2.51; Al 0.00 -3.39 2.51; Al 4.24 0.05 0.00; Al -4.24 0.05 0.00; Al 2.12 3.51 1.34; Al 2.12 3.51 -1.34; Al -2.13 3.51 1.34; Al -2.13 3.51 -1.34; Al 2.12 0.08 -3.77; Al 2.12 0.08 3.77; Al -2.12 0.08 3.77; Al -2.12 0.08 -3.77; Ir 4.22 -2.54 0.00; Ir -4.23 -2.54 0.00; Ir 4.23 -0.78 -2.53; Ir 4.23 -0.78 2.53; Ir -4.24 -0.78 -2.53; Ir -4.24 -0.78 2.53; Ir 2.11 -2.50 3.79; Ir 2.11 -2.50 -3.79; Ir -2.11 -2.50 -3.79; Ir -2.11 -2.50 3.79; Ir 0.00 4.39 2.53; Ir 0.00 4.39 -2.53; Ir 0.00 0.95 5.00; Ir 0.00 0.95 -5.00; Ir 2.12 2.68 3.78; Ir 2.12 2.68 -3.78; Ir -2.12 2.68 3.78; Ir -2.12 2.68 -3.78; Al 0.00 -5.15 0.00; Al 4.24 1.82 -2.50; Al 4.24 1.82 2.50; Al -4.25 1.82 2.51; Al -4.25 1.82 -2.50; Al 0.00 -1.64 5.01; Al 0.00 -1.64 -5.01; Al 0.00 3.55 4.98; Al 0.00 3.55 -4.98; Ir 0.00 -4.24 -4.99; Ir 0.00 -4.23 4.99; Ir 6.35 0.93 -1.38; Ir 6.35 0.93 1.38; Ir -6.35 0.93 1.38; Ir -6.36 0.93 -1.38; Ir 2.12 -0.77 6.21; Ir 2.12 -0.77 -6.21; Ir -2.12 -0.77 6.21; Ir -2.12 -0.77 -6.21; Ir 4.24 0.96 4.99; Ir 4.24 0.96 -4.99; Ir -4.24 0.96 4.99; Ir -4.24 0.96 -4.99; Al 4.23 -1.63 -4.98; Al 4.23 -1.63 4.98; Al -4.23 -1.63 4.98; Al -4.23 -1.63 -4.98; Al 2.12 1.82 6.20; Al 2.12 1.82 -6.21; Al -2.12 1.82 6.20; Al -2.12 1.82 -6.21; Al 2.12 -3.36 6.21; Al 2.11 -3.36 -6.21; Al -2.12 -3.36 6.21; Al -2.12 -3.36 -6.21; Al 6.35 0.08 -3.76; Al 6.35 0.08 3.76; Al -6.35 0.08 -3.76; Al -6.35 0.08 3.76; Al 0.00 0.10 7.44; Al 0.00 0.10 -7.44; Ir 0.00 -2.50 7.43; Ir 0.00 -2.50 -7.43; Ir 0.00 2.69 7.42; Ir 0.00 2.69 -7.43; Al 4.23 0.10 7.43; Al 4.23 0.10 -7.43; Al -4.24 0.10 7.43; Al -4.24 0.10 -7.43; Ir 4.23 -2.49 7.42; Ir 4.23 -2.49 -7.42; Ir -4.24 -2.49 7.42; Ir -4.24 -2.49 -7.42; Ir 6.35 -0.77 6.20; Ir 6.35 -0.77 -6.20; Ir -6.35 -0.77 6.20; Ir -6.35 -0.77 -6.20; Ir 2.11 0.97 8.62; Ir 2.11 0.97 -8.62; Ir -2.12 0.97 8.62; Ir -2.12 0.97 -8.62; Al 0.00 -5.09 7.43; Al 0.00 -5.09 -7.44; Al 2.12 -1.62 8.65; Al 2.11 -1.62 -8.65; Al -2.12 -1.62 8.65; Al -2.12 -1.62 -8.66; Al 2.11 3.56 8.65; Al -2.12 3.56 8.65; Al 2.11 3.56 -8.65; Al -2.12 3.56 -8.65; Ir 0.00 -0.75 9.87; Ir 0.00 -0.75 -9.87; Al 0.00 1.83 9.90; Al 0.00 1.83 -9.90; Al 0.00 -3.36 9.91; Al 0.00 -3.35 -9.91; Ir 6.35 0.96 8.62; Ir 6.35 0.96 -8.62; Ir -6.35 0.96 8.62; Ir -6.35 0.97 -8.62; Ir 4.23 -0.75 9.87; Ir 4.23 -0.75 -9.87; Ir -4.24 -0.75 9.87; Ir -4.24 -0.75 -9.87; Ir 0.00 4.43 9.87; Ir 0.00 4.43 -9.87; Al 4.23 1.83 9.90; Al 4.23 1.83 -9.90; Al -4.24 1.83 9.90; Al -4.24 1.83 -9.90; Al 2.11 0.13 11.06; Al -2.12 0.13 11.06; Al 2.11 0.13 -11.06; Al -2.12 0.13 -11.06; Ir 2.11 -2.48 11.02; Ir 2.11 -2.48 -11.03; Ir -2.12 -2.48 11.02; Ir -2.12 -2.48 -11.03; Ir 2.11 2.71 11.02; Ir 2.11 2.71 -11.03; Ir -2.12 2.71 11.02; Ir -2.12 2.71 -11.03; Ir 0.00 1.01 12.39; Al 0.00 -1.58 12.39; Al 6.35 0.13 11.06; Al 6.35 0.13 -11.06; Al -6.35 0.13 11.06; Al -6.35 0.13 -11.06; Al 0.00 3.60 12.39; Ir 0.00 -4.18 12.39; Ir 4.23 1.01 12.39; Ir -4.24 1.01 12.39; Al 4.23 -1.58 12.39; Al -4.24 -1.58 12.39"}, "run_times": ["relaxations with the learned potential PET-MAD, which propose the guest's sites, 3 runs (128 to 160 atoms): 42 to 92 s each on 16 vCPUs (AMD EPYC, Intel Xeon).", "r²SCAN relaxation, 7 runs (128 to 160 atoms): 139 to 855 s each on 8 vCPUs (AMD EPYC, AMD EPYC 9755, Intel Xeon).", "r²SCAN single point, with a search for lower electronic states, in the DFT code (128 atoms): 34 s on one H200.", "r²SCAN single point, with a search for lower electronic states, in the DFT code, 6 runs (128 to 160 atoms): 638 to 1,590 s each on 16 vCPUs (AMD EPYC, AMD EPYC 9755, Intel Xeon).", "PBEsol stresses of the perfect crystal, for its lattice, in the DFT code (2 atoms): 8 s on 16 vCPUs (AMD EPYC).", "PBEsol single point, with a search for lower electronic states, in the DFT code, 2 runs (128 to 160 atoms): 97 to 371 s each on 16 vCPUs (Intel Xeon).", "PBEsol single point, with a search for lower electronic states, in the DFT code, 3 runs (128 to 160 atoms): 16 to 24 s each on one H200.", "RPBE stresses of the perfect crystal, for its lattice, in the DFT code (2 atoms): 8 s on 16 vCPUs (AMD EPYC).", "RPBE single point, with a search for lower electronic states, in the DFT code, 2 runs (128 to 160 atoms): 157 to 1,246 s each on 16 vCPUs (Intel Xeon).", "RPBE single point, with a search for lower electronic states, in the DFT code, 3 runs (128 to 160 atoms): 19 to 29 s each on one H200.", "r²SCAN single point, with a search for lower electronic states, in the DFT code, 2 runs (160 atoms): 49 to 74 s each on one H100.", "r²SCAN relaxation (160 atoms): 16 s on one H200.", "r²SCAN relaxation, 4 runs (160 atoms): 275 to 827 s each on 16 vCPUs (AMD EPYC, Intel Xeon).", "PBEsol single point, with a search for lower electronic states, in the DFT code, 2 runs (160 atoms): 23 to 30 s each on one H100.", "RPBE single point, with a search for lower electronic states, in the DFT code, 2 runs (160 atoms): 24 to 29 s each on one H100."]}